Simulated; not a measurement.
{"series": "CH2OH* → CHOH* + H* on Ru(0001)", "what_changes": "the layer that covers the face", "about": "These values are gathered from the members' own records, and the series may have further members that aren't given here. A pair of members is compared in the methods that have both. The methods disagree on it if two put it in opposite orders, each by more than any stated margin, and it's otherwise too close to tell if one is within that margin. Signs are counted likewise. A percentage is null where the mean size is within the margin. Agreement between methods doesn't show that they're right.", "quantities": [{"quantity": "the top above the reactants, in eV", "methods_and_checks": ["Plane-wave PAW DFT. rev-vdW-DF2 made the structures and vibrations, from starts that learned potentials proposed, and r²SCAN+rVV10, optB88-vdW and RPBE are single points on those structures. optB88-vdW is close kin to rev-vdW-DF2, so their agreement shows little. RPBE has no dispersion, so it binds large fragments too weakly, to the slab and to each other. A star marks what is adsorbed. Energies are electronic, with no zero-point energy unless they say so. PET-MAD ran with D3 dispersion. A covered cell keeps its whole layer, and no barrier to getting through that is counted. Against 15 barriers of small molecules on Ru, Rh, Ir and NiAl, derived from measurements (three are those of functionals that match molecular beams, one of them RPBE), the mean absolute error was 0.41 eV (46% of the mean size) in rev-vdW-DF2, 0.50 (55%) in r²SCAN+rVV10, 0.35 (39%) in optB88-vdW and 0.16 (18%) in RPBE. On average rev-vdW-DF2 put the 7 from the gas 0.56 eV (77%) too low, the 5 splittings on the surface 0.29 eV (31%) too low and the 3 recombinations 0.28 eV (22%) too high. In rev-vdW-DF2, 29 differences between them of over 0.2 eV (0.87 on average) were 58% off, and 86% had the right sign. So rev-vdW-DF2 missed our pass mark (0.2 eV and 25%, with differences under 50% off and 85% right in sign). RPBE met it. Trends between faces are barely tested. No measured case had a halogen, a precursor or a large ligand, or was on Mo or a silicide. That check is of clean faces. Among spectators only two values were checked, water's binding among O on Ru and CO's barrier to burning among O on Rh (with 0.44 of a layer, against the measured 0.5), and the mean absolute error was 0.18 eV (20% of the mean size) in rev-vdW-DF2, 0.33 (37%) in r²SCAN+rVV10, 0.18 (21%) in optB88-vdW and 0.27 (30%) in RPBE. These are too few for a pass."], "members": [{"member": "none", "rev-vdW-DF2": 0.27, "r²SCAN+rVV10": 0.27, "optB88-vdW": 0.31, "RPBE": 0.31}, {"member": "O*, 4 in the cell, or 3.9 a nm²", "note": "Its own record lists doubts.", "rev-vdW-DF2": 0.44, "r²SCAN+rVV10": 0.51, "optB88-vdW": 0.53, "RPBE": 0.47}], "agreement": {"margin": 0.05, "all methods but RPBE": {"on_each_member's_sign": {"agree": 2, "disagree": 0}, "on_each_pair's_order": {"agree": 1, "disagree": 0}}, "all methods": {"on_each_member's_sign": {"agree": 2, "disagree": 0}, "on_each_pair's_order": {"agree": 1, "disagree": 0}}, "r²SCAN+rVV10 against rev-vdW-DF2": {"on_each_member's_sign": {"agree": 2, "disagree": 0}, "on_each_pair's_order": {"agree": 1, "disagree": 0}, "mean_difference": 0.035, "mean_absolute_difference_as_percent_of_the_mean_size": 9.9, "mean_absolute_difference_in_changes_between_members_as_percent_of_their_mean_size": 41.2}, "optB88-vdW against rev-vdW-DF2": {"on_each_member's_sign": {"agree": 2, "disagree": 0}, "on_each_pair's_order": {"agree": 1, "disagree": 0}, "mean_difference": 0.065, "mean_absolute_difference_as_percent_of_the_mean_size": 18.3, "mean_absolute_difference_in_changes_between_members_as_percent_of_their_mean_size": 29.4}, "RPBE against rev-vdW-DF2": {"on_each_member's_sign": {"agree": 2, "disagree": 0}, "on_each_pair's_order": {"agree": 1, "disagree": 0}, "mean_difference": 0.035, "mean_absolute_difference_as_percent_of_the_mean_size": 9.9, "mean_absolute_difference_in_changes_between_members_as_percent_of_their_mean_size": 5.9}}}]}